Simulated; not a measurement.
{"formula": "C9H12Cu2N8O3", "space_group": "P-1", "property": "relaxed structure and formation energy", "method": {"name": "r²SCAN+rVV10", "program": "dft", "known_error": "On molecular and organic crystals with hydrogen in our tests, none with a Hubbard U, it put 14 formation energies 0.1 eV per atom below their measured enthalpies, and made volumes 5% too small, on average. Its competing phases and elements may have used any of our builds. Put on one zero, their energies agreed within 0.13 meV per atom in nine of ten, but about one magnetic run in fifty ended in another state."}, "notes": ["The hull is built from a list of measured and predicted phases of these elements, in the same method. Most of those were relaxed by a learned potential and then loosely by DFT, which in a few left the potential's cell as it was.", "In our tests the cohesive energies of 22 transition metals missed by 0.4 eV per atom on average, and a compound carries its elements' errors in proportion.", "The formation energy leaves out zero-point energy, which matters with so much hydrogen, and in our tests those of compounds rich in N–H bonds lay 0.06 to 0.19 eV per atom below their measured enthalpies.", "An organic compound can lie far above the hull and still keep, since its bonds change only over high barriers.", "The groups are judged by their atoms' distances, and leave out bonds to metals.", "A label such as Cu1 counts that element's sites, in the structure's order.", "The formation energy is relative to fcc Cu, graphite, O₂ molecules, N₂ molecules and H₂ molecules.", "Our list of phases has no other structure of this formula, so none was compared.", "r²SCAN binds monovalent Cu in oxides too weakly against divalent Cu and the metal, by about 0.1 eV for each Cu atom in our test against measurement. So it makes Cu₂O unstable against CuO and Cu, though the real one is stable.", "Without a U, the gap in r²SCAN+rVV10 of a compound with moments on an open d shell can be several times too narrow.", "r²SCAN+rVV10 can choose the wrong magnetic order, or give one to a crystal that really has none."], "structure": {"cell": {"a": 7.957, "b": 8.503, "c": 10.562, "alpha": 75.62, "beta": 77.94, "gamma": 76.3}, "sites": [["Cu", "2i", 0.0175, 0.1275, 0.3394], ["Cu", "2i", 0.4193, 0.9771, 0.1619], ["C", "2i", -0.002, 0.7585, 0.1411], ["C", "2i", 0.0866, 0.8662, 0.1873], ["C", "2i", 0.1663, 0.577, 0.8846], ["C", "2i", 0.2061, 0.3654, 0.3428], ["C", "2i", 0.3249, 0.8191, 0.4768], ["C", "2i", 0.342, 0.2132, 0.3186], ["C", "2i", 0.3411, 0.318, 0.9318], ["C", "2i", 0.427, 0.3485, 0.6075], ["C", "2i", 0.5039, 0.2524, 0.2226], ["O", "2i", 0.0097, 0.9199, 0.2903], ["O", "2i", 0.2298, 0.897, 0.1179], ["O", "2i", 0.261, 0.1203, 0.2635], ["N", "2i", 0.0487, 0.3054, 0.4214], ["N", "2i", 0.0746, 0.6943, 0.8343], ["N", "2i", 0.2151, 0.8799, 0.5528], ["N", "2i", 0.2699, 0.462, 0.953], ["N", "2i", 0.3013, 0.4527, 0.6114], ["N", "2i", 0.4122, 0.1809, 0.9289], ["N", "2i", 0.3989, 0.9029, 0.8189], ["N", "2i", 0.4397, 0.7739, 0.3809], ["H", "2i", 0.0623, 0.6046, 0.5828], ["H", "2i", 0.0623, 0.256, 0.5181], ["H", "2i", 0.0999, 0.2911, 0.7803], ["H", "2i", 0.0668, 0.1667, 0.942], ["H", "2i", 0.0942, 0.6592, 0.1044], ["H", "2i", 0.1718, 0.4368, 0.2475], ["H", "2i", 0.2527, 0.4425, 0.3917], ["H", "2i", 0.3188, 0.9703, 0.7524], ["H", "2i", 0.3212, 0.8795, 0.9089], ["H", "2i", 0.3803, 0.1396, 0.414], ["H", "2i", 0.415, 0.6962, 0.7329], ["H", "2i", 0.4652, 0.3416, 0.1348]], "relaxed_in": "r²SCAN+rVV10", "before_relaxation": {"source": "a measured one from the Crystallography Open Database", "space_group": "P-1", "cell": {"a": 8.184, "b": 8.792, "c": 10.887, "alpha": 75.65, "beta": 76.55, "gamma": 74.36}, "sites": [["Cu", "2i", 0.0154, 0.1348, 0.3339], ["Cu", "2i", 0.4185, 0.9746, 0.1675], ["C", "2i", 0.0106, 0.7752, 0.1386], ["C", "2i", 0.0915, 0.8786, 0.1848], ["C", "2i", 0.1712, 0.5703, 0.8819], ["C", "2i", 0.1976, 0.3627, 0.3378], ["C", "2i", 0.3257, 0.826, 0.4755], ["C", "2i", 0.3341, 0.2161, 0.3092], ["C", "2i", 0.3353, 0.3151, 0.9296], ["C", "2i", 0.4182, 0.3325, 0.6043], ["C", "2i", 0.4939, 0.2498, 0.2162], ["O", "2i", 0.007, 0.9405, 0.2794], ["O", "2i", 0.2392, 0.8957, 0.1253], ["O", "2i", 0.256, 0.1232, 0.2604], ["N", "2i", 0.0424, 0.3044, 0.4166], ["N", "2i", 0.0947, 0.6829, 0.8272], ["N", "2i", 0.2124, 0.8728, 0.5502], ["N", "2i", 0.2624, 0.4541, 0.9563], ["N", "2i", 0.2963, 0.432, 0.6038], ["N", "2i", 0.4083, 0.1853, 0.9205], ["N", "2i", 0.4084, 0.9009, 0.8264], ["N", "2i", 0.452, 0.792, 0.3807], ["H", "2i", 0.036, 0.622, 0.587], ["H", "2i", 0.039, 0.261, 0.498], ["H", "2i", 0.0539, 0.284, 0.789], ["H", "2i", 0.0653, 0.1582, 0.9187], ["H", "2i", 0.0989, 0.7013, 0.0939], ["H", "2i", 0.16, 0.426, 0.254], ["H", "2i", 0.226, 0.423, 0.393], ["H", "2i", 0.33, 0.967, 0.779], ["H", "2i", 0.344, 0.869, 0.91], ["H", "2i", 0.372, 0.151, 0.398], ["H", "2i", 0.427, 0.714, 0.741], ["H", "2i", 0.454, 0.326, 0.139]]}}, "values": {"formation_energy_eV_per_atom": -0.158, "energy_above_hull_meV_per_atom": 250, "cohesive_energy_eV_per_atom": 4.65, "band_gap_eV": 1.7, "gap_is_direct": false, "least_direct_gap_eV": 1.73, "density_g_per_cm3": 2.04, "volume_Å3_per_atom": 9.76, "magnetic_order": "ferrimagnetic", "kind_of_order_is_decided_in_this_method": true, "net_moment_μB_per_formula_unit": 0.0, "covalent_groups_of_non_metals_per_formula_unit": {"C2H3O2": 1, "C2N3": 2, "C3H9N2O": 1}, "dimensions_of_bonding": 1, "is_polar": false, "nearest_neighbours_Å": {"N–H": 1.02, "C–H": 1.09, "C–N": 1.17, "C–O": 1.26, "Cu–O": 1.89}, "neighbours": {"Cu1": "2 O at 1.93 and 1.98 Å and 3 N (1 at 1.97, 1 at 2.00 and 1 at 2.20 Å) [CuO₂N₃ square pyramid]", "Cu2": "2 O at 1.89 and 1.97 Å and 4 N (2 at 1.94 to 2.03 and 2 at 2.53 to 2.64 Å) [CuO₂N₄ octahedron, uneven bonds, angles 85 to 97°]", "C1": "3 H at 1.09 Å and 1 C at 1.50 Å", "C2": "2 O at 1.26 and 1.27 Å (126° apart) and 1 C at 1.50 Å", "C3, C5, C7 and C8": "2 N at 1.17 to 1.30 Å (171 to 173° apart)", "C4 and C9": "2 H at 1.09 Å (109 to 110° apart), 1 N at 1.47 to 1.48 Å and 1 C at 1.51 to 1.52 Å (N–C–C 106 to 107°)", "C6": "1 H at 1.11 Å, 1 O at 1.42 Å and 2 C at 1.51 and 1.52 Å", "O1 and O2": "1 C at 1.26 to 1.27 Å and 1 Cu at 1.97 to 1.98 Å (C–O–Cu 129 to 130°)", "O3": "1 C at 1.42 Å and 2 Cu at 1.89 and 1.93 Å", "N1 and N7": "2 H at 1.02 Å (107 to 109° apart), 1 C at 1.47 to 1.48 Å and 1 Cu at 2.00 to 2.03 Å (C–N–Cu 106 to 107°)", "N2": "1 C at 1.17 Å and 1 Cu at 2.20 Å (C–N–Cu 153°)", "N3": "1 C at 1.17 Å and 1 Cu at 1.97 Å (C–N–Cu 146°)", "N4": "2 C at 1.27 and 1.29 Å (128° apart)", "N5": "1 C at 1.17 Å", "N6": "1 C at 1.17 Å and 2 Cu at 1.94 and 2.64 Å", "N8": "2 C at 1.28 and 1.30 Å (126° apart) and 1 Cu at 2.53 Å", "H1": "1 N at 1.02 Å, facing 1 N at 2.06 Å (N–H···N 168°)", "H2": "1 N at 1.02 Å, facing 1 O at 2.25 Å (N–H···O 150°)", "H3, H4, H5, H6, H7, H10, H11 and H12": "1 C at 1.09 to 1.11 Å", "H8": "1 N at 1.02 Å, facing 1 O at 2.65 Å (N–H···O 146°)", "H9": "1 N at 1.02 Å, facing 1 O at 2.21 Å (N–H···O 154°)"}, "shortest_distances_of_other_pairs_Å": {"Cu–C": 2.79, "Cu–Cu": 3.35}, "lowest_mixture_of_other_formulas": [{"formula": "NH4CH2O2N", "space_group": "Ibam", "share_of_atoms": 0.485, "formation_energy_eV_per_atom": -0.731, "structure_is_from": "the Materials Project"}, {"formula": "C3H6N6", "space_group": "P2_1/c", "share_of_atoms": 0.221, "formation_energy_eV_per_atom": -0.23}, {"formula": "C", "share_of_atoms": 0.176}, {"formula": "N2", "space_group": "P4_2/mnm", "share_of_atoms": 0.059, "formation_energy_eV_per_atom": -0.047, "structure_is_from": "the Materials Project"}, {"formula": "Cu", "share_of_atoms": 0.059}], "energy_above_that_mixture_meV_per_atom": 250}, "measured": ["Measured at an unlisted temperature: a = 8.184 Å, b = 8.792 Å, c = 10.887 Å, α = 75.65°, β = 76.55° and γ = 74.36° (Dalton transactions, 2006; COD 7007011). The relaxed volume is 7.7% smaller. In the measured cell, the relaxed fractional coordinates put every atom but H within 0.24 Å of its measured place, and every H within 0.39 Å. A measured place of H is often rough, above all where it was found with X-rays, which hardly see H and put it too near the atom that it is bonded to."], "notes_on_the_results": {"notes": ["DFT reaches this structure both by itself and after a learned potential has taken the relaxation's first steps. No distortion of lower symmetry was looked for, except any that an order of spins or orbitals brings, so the crystal may be unstable against one.", "Its volume ends 8% smaller than in the measured structure from which it began. The calculation leaves out thermal and zero-point expansion.", "Through its 2 O and 3 N, Cu1 shares a corner with 1 Cu (Cu–O–Cu 131°). Through its 2 O and 4 N, Cu2 shares an edge with 1 Cu, and a corner with 1 Cu (Cu–O–Cu 131°). That count leaves out C.", "The strongest bonds, judged by their lengths, form chains, and the shortest contact between those is H–H at 2.16 Å. Between atoms other than H it is Cu–N at 2.64 Å.", "Its opposed Cu moments are equal, as in an antiferromagnet, and it counts as ferrimagnetic only because no symmetry relates their sites.", "The band gap is indirect, from a point near k = (0.17, 0.3, 0.47) to the zone-boundary point k = (0.5, 0, 0). Both edges of the gap belong to the spin of the negative moments. The least direct gap within one spin lies at the zone-boundary point k = (0.5, 0.5, 0.5). Here k is in the reciprocal axes of the conventional cell."]}, "run_times": {"relaxation_and_ground_state": ["The learned potential PET-MAD, first guess at the structure, which DFT may not use (68 atoms): 61 s on 4 vCPUs (AMD EPYC).", "r²SCAN+rVV10 single point, 43 runs: from 8 s (68 atoms, 12 k-points, light settings) to 28 s (136 atoms, 6 k-points, spin-polarised, light settings) on 16 vCPUs (AMD EPYC), summing to 13 min.", "r²SCAN+rVV10 relaxation, 9 runs (spin-polarised): from 23 s (68 atoms, 18 k-points, 2 steps) to 2.5 min (136 atoms, 12 k-points, 12 steps) on 16 vCPUs (AMD EPYC), summing to 12 min.", "r²SCAN+rVV10 single point with band energies, 2 runs (68 atoms, 72 k-points, spin-polarised): 78 s (bands at 59 k-points) and 2.3 min (bands at 96 k-points) on 16 vCPUs (AMD EPYC).", "Together these used 7.6 vCPU-hours."]}}